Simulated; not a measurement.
{"formula": "Zr2Rh3Zn", "space_group": "P-3m1", "property": "Bader charges", "method": {"name": "r²SCAN, with Bader's analysis of the density", "program": "our DFT code", "known_error": "In our tests on over 100 crystals, our DFT code's and VASP's mean charges of an element differed by 0.01 e in the median, and by about 0.3 e at most, in perchlorates, where our DFT code's match a calculation with all the electrons."}, "notes": ["Sites are numbered by element in the order of the structure's list, and are given only where an element's atoms differ by 0.05 e or more.", "A Bader charge is not an oxidation state: in a salt it's usually smaller, and in an alloy it also counts how the atoms share the space.", "Our own script averages the atoms' charges, and gives any maximum of the density on a bond between two like atoms of a non-metal or metalloid to those atoms.", "Electrons between the atoms, as in an electride, count as an atom's unless the density has a maximum there."], "values": {"mean_charges_e": {"Zr": 1.68, "Rh": -1.18, "Zn": 0.19}, "charges_of_unlike_sites_e": {"Rh1": -1.21, "Rh2": -1.01, "Rh3": -1.33}, "mean_basin_volumes_Å3": {"Zr": 12.6, "Rh": 19.8, "Zn": 12.9}}, "structure": {"cell": {"a": 4.51, "c": 11.058}, "sites": [["Zr", "1a", 0, 0, 0], ["Zr", "1b", 0, 0, 0.5], ["Zr", "2d", "1/3", "2/3", 0.1852], ["Rh", "2c", 0, 0, 0.2498], ["Rh", "2d", "1/3", "2/3", 0.4225], ["Rh", "2d", "1/3", "2/3", 0.9201], ["Zn", "2d", "1/3", "2/3", 0.6646]], "relaxed_in": "r²SCAN", "starting_structure": "a calculated one from the Alexandria database"}, "ground_state": {"method": "r²SCAN", "program": "our DFT code", "energy_above_hull_meV_per_atom": 42, "magnetic_order": "none"}, "run_times": {"this_property": ["Our DFT code, r²SCAN single point with Bader charges (12 atoms, 605 k-points): 32 s on 4 vCPUs (AMD EPYC)."]}}